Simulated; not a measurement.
{"material": "amorphous Al₁O₀.₆N₀.₆ on GaAs", "family": "amorphous insulators on silicon, germanium and other cubic channels", "design": {"channel": "GaAs", "host": "Al", "guest": "Al", "share": 0.5, "nitrogen": 0.5}, "what": "one periodic stack of amorphous Al₁O₀.₆N₀.₆ and GaAs(001), with two interfaces", "formula": "Al77Ga48As40N51O51", "method": "A stack is periodic, with two abrupt interfaces on GaAs(001), and has no native oxide, interlayer, hydrogen or fixed charge. Both of the channel's faces end in Ga. The insulator has just enough extra anions to take the electrons of the faces' cut bonds. The insulator was melted and quenched between the faces by the learned potential PET-MAD, with every mass set to 25 u, under restraints that keep the channel whole, its back bonds free of anions, the anions apart and the film unpolarised. Then r²SCAN relaxed it for up to about eight steps at one k-point, with the channel's inner planes held, and lined up the two sides by the potentials at their atoms. The insulator's edges are medians over 6 cells of the glass alone, which PET-MAD quenched and r²SCAN relaxed. They are from PBE0 with 1/ε∞ of exact exchange, in one snapshot of PET-MAD's zero-point and 300 K vibrations. The channel's edges are HSE06's at r²SCAN's lattice, with the valence edge raised as spin–orbit coupling raises r²SCAN's. The code is our DFT code, but for the channel's lattice and spin–orbit shift and the glass's ε∞, which are VASP's.", "check_against_measurements": {"summary": "This method failed its check, against internal photoemission from one group on 12 channels and photoemission from seven groups on silicon. Between channels, a change in the insulator's conduction edge over the channel's valence edge was 0.68 eV off (root mean square), where 0.5 was allowed and predicting no change gives 0.70. A change of insulator was 0.69 eV off for electrons, against 0.64, and 0.87 for holes, against 0.92. Without silica, both were about twice as far off as predicting no change. Against internal photoemission, the conduction edges of insulators other than silica lay 0.5 eV too low on silicon, on average, and 0.5 eV too high on germanium. Barriers for holes were 0.7 eV too high on average, and Al₂O₃'s and HfO₂'s on silicon 0.9 to 2.3 eV too high. Nine of the alloy channels weren't compared, SiGe among them. The channel's gap, which the barrier for electrons subtracts, is unchecked, as are the density, the permittivity and the bonds.", "properties": {}}, "caveats": ["The potential feels no long-range field, and it sets where the ions near the interface end up, and so the interface's dipole. Melting eight pairs again in r²SCAN moved their mean barriers by up to 0.7 eV, and the standard errors leave that out.", "A stack has a gap if r²SCAN gives it over 0.3 eV at its one k-point. The others are averaged in, and the mean is unsound if they are the majority.", "By our own rule, a cell is partly crystallised if its cations' strongest Bragg peak is over half a perfect crystal's. Glassy ones have 0.15 to 0.4 of it, and some lie between.", "The hybrid's gaps of these glasses can miss those of real films by about 2 eV either way. Silica's is 9.9 eV against a measured 8.9 (Afanas'ev and Stesmans, 2000)."], "against_photoemission": "This very pair wasn't compared. In the check's Al₂O₃ on GaAs, the insulator's conduction edge over the channel's valence edge is 0.12 eV below one group's measured value, and the barrier for holes is 1.19 eV above what follows from that group's gap of the insulator. Nitrogen moves the valence edge, and this design may miss by another amount.", "this_stack": {"electron_barrier_ev": 1.045, "hole_barrier_ev": 2.425, "r2scan_gap_at_one_k_point_ev": 1.526}, "mean_of_all_stacks": {"electron_barrier_ev": 1.253, "hole_barrier_ev": 2.214, "percent_with_a_gap": 90.0}, "partly_crystallised": false, "strongest_bragg_peak_of_the_cations": 0.173, "mean_atom_of_the_channel_faces": {"bonds_to_insulator_anions": 1.75, "bonds_to_insulator_cations": 0.25, "bonds_along_the_face": 0.0, "share_with_under_four_bonds": 0.25}, "largest_force_left_ev_angstrom": 0.024, "quench_ps": 13.8, "structure_from_learned_potential": {"lattice_angstrom": [[11.336, 0.0, 0.0], [0.0, 11.336, 0.0], [0.0, 0.0, 33.29]], "sites_fractional": [["Ga", 0.0113, 0.9824, 0.4299], ["Ga", 0.3128, 0.282, 0.4155], ["Ga", 0.0402, 0.5368, 0.4297], ["Ga", 0.2724, 0.7503, 0.419], ["Ga", 0.4621, 0.9747, 0.436], ["Ga", 0.7617, 0.2345, 0.4222], ["Ga", 0.5155, 0.4852, 0.4253], ["Ga", 0.7512, 0.8117, 0.4289], ["As", 0.1373, 0.383, 0.3869], ["As", 0.3778, 0.1105, 0.3818], ["As", 0.1329, 0.8732, 0.3818], ["As", 0.3936, 0.6164, 0.3806], ["As", 0.6456, 0.374, 0.3814], ["As", 0.8972, 0.1202, 0.3839], ["As", 0.6151, 0.897, 0.3832], ["As", 0.8777, 0.64, 0.391], ["Ga", 0.008, 0.2558, 0.3415], ["Ga", 0.2479, 0.001, 0.3387], ["Ga", 0.9998, 0.7489, 0.342], ["Ga", 0.2552, 0.5036, 0.3398], ["Ga", 0.5049, 0.2493, 0.3407], ["Ga", 0.754, 0.0066, 0.3408], ["Ga", 0.5081, 0.755, 0.3405], ["Ga", 0.7631, 0.5104, 0.342], ["As", 0.125, 0.125, 0.298], ["As", 0.375, 0.375, 0.298], ["As", 0.125, 0.625, 0.298], ["As", 0.375, 0.875, 0.298], ["As", 0.625, 0.125, 0.298], ["As", 0.875, 0.375, 0.298], ["As", 0.625, 0.625, 0.298], ["As", 0.875, 0.875, 0.298], ["Ga", 0.0, 0.0, 0.2554], ["Ga", 0.25, 0.25, 0.2554], ["Ga", 0.0, 0.5, 0.2554], ["Ga", 0.25, 0.75, 0.2554], ["Ga", 0.5, 0.0, 0.2554], ["Ga", 0.75, 0.25, 0.2554], ["Ga", 0.5, 0.5, 0.2554], ["Ga", 0.75, 0.75, 0.2554], ["As", 0.125, 0.375, 0.2128], ["As", 0.375, 0.125, 0.2128], ["As", 0.125, 0.875, 0.2128], ["As", 0.375, 0.625, 0.2128], ["As", 0.625, 0.375, 0.2128], ["As", 0.875, 0.125, 0.2128], ["As", 0.625, 0.875, 0.2128], ["As", 0.875, 0.625, 0.2128], ["Ga", 0.0, 0.25, 0.1703], ["Ga", 0.25, 0.0, 0.1703], ["Ga", 0.0, 0.75, 0.1703], ["Ga", 0.25, 0.5, 0.1703], ["Ga", 0.5, 0.25, 0.1703], ["Ga", 0.75, 0.0, 0.1703], ["Ga", 0.5, 0.75, 0.1703], ["Ga", 0.75, 0.5, 0.1703], ["As", 0.125, 0.125, 0.1277], ["As", 0.375, 0.375, 0.1277], ["As", 0.125, 0.625, 0.1277], ["As", 0.375, 0.875, 0.1277], ["As", 0.625, 0.125, 0.1277], ["As", 0.875, 0.375, 0.1277], ["As", 0.625, 0.625, 0.1277], ["As", 0.875, 0.875, 0.1277], ["Ga", 0.996, 0.0076, 0.0828], ["Ga", 0.2437, 0.2536, 0.0853], ["Ga", 0.9976, 0.5074, 0.0833], ["Ga", 0.2541, 0.7476, 0.0856], ["Ga", 0.5045, 0.9972, 0.0818], ["Ga", 0.7452, 0.2538, 0.0844], ["Ga", 0.4997, 0.4997, 0.0832], ["Ga", 0.7478, 0.7554, 0.0839], ["As", 0.1219, 0.378, 0.0403], ["As", 0.3785, 0.1383, 0.0419], ["As", 0.1278, 0.8719, 0.0443], ["As", 0.3745, 0.6278, 0.0393], ["As", 0.6312, 0.3798, 0.0401], ["As", 0.8685, 0.1439, 0.0377], ["As", 0.639, 0.8839, 0.0341], ["As", 0.8722, 0.6371, 0.0409], ["Ga", 0.9571, 0.3057, 0.9939], ["Ga", 0.2394, 0.0163, 0.0077], ["Ga", 0.9815, 0.7865, 0.9978], ["Ga", 0.266, 0.48, 0.9963], ["Ga", 0.4879, 0.2788, 0.9968], ["Ga", 0.786, 0.0195, 0.9831], ["Ga", 0.5552, 0.7029, 0.0049], ["Ga", 0.7521, 0.5127, 0.9932], ["N", 0.3419, 0.3163, 0.7995], ["Al", 0.8266, 0.4663, 0.8145], ["Al", 0.2627, 0.5725, 0.9057], ["O", 0.8657, 0.9806, 0.7052], ["Al", 0.5484, 0.2349, 0.4762], ["N", 0.3809, 0.8216, 0.4568], ["O", 0.6115, 0.8251, 0.6827], ["O", 0.7115, 0.5657, 0.7042], ["O", 0.7705, 0.548, 0.502], ["Al", 0.5619, 0.4642, 0.6218], ["Al", 0.6141, 0.659, 0.7968], ["O", 0.5056, 0.1928, 0.9519], ["Al", 0.5681, 0.9277, 0.6426], ["Al", 0.2187, 0.3859, 0.7725], ["Al", 0.9777, 0.0804, 0.5854], ["Al", 0.4622, 0.0233, 0.524], ["Al", 0.7223, 0.9441, 0.8077], ["O", 0.469, 0.9869, 0.7265], ["Al", 0.0351, 0.0588, 0.9493], ["O", 0.4396, 0.0032, 0.8199], ["Al", 0.2564, 0.0092, 0.5878], ["O", 0.0391, 0.2318, 0.9491], ["Al", 0.9824, 0.7045, 0.6403], ["Al", 0.9682, 0.2376, 0.6469], ["O", 0.1313, 0.887, 0.8316], ["Al", 0.7885, 0.3471, 0.5825], ["Al", 0.0361, 0.8778, 0.7917], ["Al", 0.3163, 0.321, 0.8553], ["N", 0.4856, 0.0871, 0.4756], ["Al", 0.2039, 0.7585, 0.5857], ["Al", 0.8885, 0.7182, 0.7991], ["Al", 0.7614, 0.7102, 0.5084], ["N", 0.5425, 0.4119, 0.901], ["N", 0.0386, 0.4878, 0.4863], ["N", 0.9313, 0.564, 0.5638], ["Al", 0.1354, 0.133, 0.7825], ["Al", 0.8186, 0.5185, 0.7392], ["O", 0.2547, 0.8759, 0.6153], ["Al", 0.027, 0.594, 0.8648], ["Al", 0.9056, 0.4781, 0.5172], ["Al", 0.567, 0.8174, 0.5606], ["O", 0.2093, 0.9655, 0.6992], ["Al", 0.5082, 0.26, 0.9063], ["Al", 0.352, 0.3772, 0.6948], ["O", 0.7064, 0.9919, 0.628], ["Al", 0.2264, 0.705, 0.7577], ["Al", 0.6309, 0.4829, 0.5189], ["Al", 0.4162, 0.158, 0.8009], ["Al", 0.7798, 0.0629, 0.6694], ["O", 0.3016, 0.6495, 0.6074], ["O", 0.7735, 0.8095, 0.9068], ["O", 0.2726, 0.946, 0.882], ["O", 0.4674, 0.4399, 0.7258], ["O", 0.1836, 0.0397, 0.9589], ["N", 0.5107, 0.3166, 0.6183], ["N", 0.0804, 0.2889, 0.7832], ["Al", 0.6918, 0.6872, 0.6668], ["Al", 0.1616, 0.0649, 0.5172], ["O", 0.049, 0.2181, 0.6007], ["Al", 0.4871, 0.7379, 0.8827], ["N", 0.9332, 0.9391, 0.9742], ["Al", 0.919, 0.9413, 0.5024], ["Al", 0.1165, 0.5342, 0.6986], ["O", 0.1545, 0.416, 0.5865], ["Al", 0.5519, 0.5611, 0.7102], ["O", 0.2828, 0.0978, 0.7699], ["N", 0.8992, 0.2463, 0.8702], ["Al", 0.3579, 0.5703, 0.8228], ["N", 0.6166, 0.6689, 0.8596], ["Al", 0.9951, 0.9634, 0.674], ["Al", 0.511, 0.7199, 0.479], ["O", 0.8633, 0.9169, 0.4507], ["Al", 0.7055, 0.2178, 0.7565], ["N", 0.3075, 0.9778, 0.5329], ["O", 0.2006, 0.6687, 0.7065], ["N", 0.8607, 0.0488, 0.5433], ["O", 0.4997, 0.0633, 0.6539], ["Al", 0.2357, 0.7962, 0.8581], ["Al", 0.5201, 0.1313, 0.7092], ["Al", 0.0422, 0.259, 0.8427], ["Al", 0.1249, 0.0003, 0.8685], ["N", 0.5201, 0.511, 0.8081], ["Al", 0.412, 0.0174, 0.8732], ["O", 0.0374, 0.019, 0.7644], ["Al", 0.8478, 0.096, 0.8871], ["N", 0.866, 0.8766, 0.7917], ["Al", 0.1527, 0.3717, 0.5049], ["Al", 0.6025, 0.4989, 0.8601], ["O", 0.1149, 0.1184, 0.835], ["Al", 0.0068, 0.5521, 0.9469], ["Al", 0.7674, 0.668, 0.8788], ["N", 0.3818, 0.7402, 0.839], ["Al", 0.8809, 0.9998, 0.7562], ["N", 0.807, 0.3581, 0.7644], ["O", 0.5137, 0.8105, 0.6103], ["O", 0.2141, 0.4058, 0.7181], ["O", 0.163, 0.6488, 0.445], ["Al", 0.2106, 0.8241, 0.676], ["Al", 0.4411, 0.8537, 0.8029], ["N", 0.9232, 0.0788, 0.6396], ["N", 0.1677, 0.2264, 0.5235], ["Al", 0.0643, 0.5668, 0.7795], ["O", 0.8944, 0.3653, 0.621], ["N", 0.2717, 0.4739, 0.5053], ["Al", 0.9216, 0.8517, 0.9251], ["O", 0.5205, 0.9011, 0.893], ["O", 0.3207, 0.4775, 0.8657], ["N", 0.0767, 0.5546, 0.6446], ["Al", 0.4273, 0.7032, 0.6368], ["N", 0.662, 0.7711, 0.473], ["Al", 0.3118, 0.9768, 0.7376], ["O", 0.9032, 0.7819, 0.5171], ["N", 0.989, 0.9965, 0.8983], ["Al", 0.0115, 0.7055, 0.5459], ["N", 0.7428, 0.058, 0.9303], ["O", 0.7612, 0.0793, 0.7761], ["O", 0.8682, 0.3353, 0.5346], ["N", 0.5844, 0.9752, 0.5544], ["O", 0.4531, 0.763, 0.5282], ["Al", 0.7951, 0.1957, 0.521], ["O", 0.7346, 0.0045, 0.8557], ["Al", 0.7792, 0.6131, 0.5879], ["N", 0.989, 0.5027, 0.7334], ["O", 0.9841, 0.505, 0.8192], ["O", 0.0501, 0.7521, 0.5933], ["O", 0.6032, 0.8376, 0.7969], ["N", 0.2316, 0.5526, 0.7845], ["O", 0.4114, 0.42, 0.9751], ["N", 0.1651, 0.6671, 0.8767], ["N", 0.1806, 0.7285, 0.5292], ["Al", 0.1873, 0.2545, 0.5787], ["O", 0.6848, 0.1516, 0.7021], ["N", 0.0534, 0.7257, 0.777], ["N", 0.0021, 0.4702, 0.8987], ["N", 0.4365, 0.3395, 0.4462], ["Al", 0.3101, 0.8282, 0.5104], ["N", 0.5419, 0.2199, 0.7653], ["N", 0.776, 0.6071, 0.7851], ["N", 0.6779, 0.4758, 0.5788], ["N", 0.5224, 0.5539, 0.4803], ["N", 0.8199, 0.6813, 0.6349], ["O", 0.1064, 0.0134, 0.5673], ["Al", 0.9685, 0.3374, 0.7436], ["N", 0.3405, 0.8267, 0.7592], ["N", 0.1783, 0.4911, 0.9478], ["Al", 0.6776, 0.9381, 0.901], ["Al", 0.0069, 0.4698, 0.604], ["N", 0.5326, 0.3439, 0.5206], ["N", 0.5446, 0.5963, 0.6535], ["N", 0.0494, 0.821, 0.6683], ["O", 0.411, 0.6351, 0.9191], ["N", 0.0601, 0.9963, 0.4824], ["N", 0.3, 0.1587, 0.6021], ["Al", 0.1062, 0.3577, 0.9202], ["O", 0.4024, 0.2301, 0.6897], ["O", 0.6924, 0.7165, 0.5567], ["Al", 0.4149, 0.4306, 0.494], ["O", 0.3303, 0.4519, 0.6508], ["Al", 0.1803, 0.5969, 0.4952], ["O", 0.5363, 0.6818, 0.7434], ["Al", 0.4777, 0.8179, 0.7193], ["Al", 0.5034, 0.5124, 0.9421], ["Al", 0.419, 0.192, 0.6365], ["O", 0.3765, 0.7884, 0.6773], ["Al", 0.8623, 0.3888, 0.8982], ["O", 0.9059, 0.697, 0.8536], ["Al", 0.5659, 0.2854, 0.5698], ["N", 0.8767, 0.4308, 0.9633], ["N", 0.7678, 0.4861, 0.8659], ["Al", 0.2261, 0.5161, 0.6216], ["N", 0.4179, 0.186, 0.8666], ["N", 0.98, 0.7103, 0.9468], ["Al", 0.713, 0.0458, 0.5759], ["N", 0.6215, 0.5966, 0.9687], ["N", 0.7071, 0.2098, 0.5701], ["N", 0.7151, 0.2256, 0.4738], ["O", 0.9734, 0.2613, 0.6978], ["Al", 0.4834, 0.3762, 0.7769], ["O", 0.1685, 0.3021, 0.8748]]}, "structure_after_r2scan": {"lattice_angstrom": [[11.336, 0.0, 0.0], [0.0, 11.336, 0.0], [0.0, 0.0, 33.29]], "sites_fractional": [["Ga", 0.0, 0.9727, 0.4309], ["Ga", 0.3033, 0.274, 0.4158], ["Ga", 0.031, 0.5289, 0.4299], ["Ga", 0.2634, 0.7411, 0.4194], ["Ga", 0.4523, 0.9658, 0.4372], ["Ga", 0.7546, 0.2288, 0.4231], ["Ga", 0.5071, 0.4764, 0.4262], ["Ga", 0.7404, 0.8026, 0.4299], ["As", 0.1324, 0.3787, 0.3868], ["As", 0.373, 0.1047, 0.3823], ["As", 0.1274, 0.8687, 0.3828], ["As", 0.39, 0.6115, 0.3813], ["As", 0.6414, 0.37, 0.3823], ["As", 0.8931, 0.1167, 0.3851], ["As", 0.6095, 0.8929, 0.3839], ["As", 0.8723, 0.6361, 0.3916], ["Ga", 0.0046, 0.2522, 0.3416], ["Ga", 0.2434, 0.9961, 0.3388], ["Ga", 0.9964, 0.7455, 0.3421], ["Ga", 0.2522, 0.5004, 0.3398], ["Ga", 0.5014, 0.2457, 0.3413], ["Ga", 0.7504, 0.0036, 0.3414], ["Ga", 0.5048, 0.7518, 0.3407], ["Ga", 0.7602, 0.5076, 0.3422], ["As", 0.125, 0.125, 0.298], ["As", 0.375, 0.375, 0.298], ["As", 0.125, 0.625, 0.298], ["As", 0.375, 0.875, 0.298], ["As", 0.625, 0.125, 0.298], ["As", 0.875, 0.375, 0.298], ["As", 0.625, 0.625, 0.298], ["As", 0.875, 0.875, 0.298], ["Ga", 0.0, 0.0, 0.2554], ["Ga", 0.25, 0.25, 0.2554], ["Ga", 0.0, 0.5, 0.2554], ["Ga", 0.25, 0.75, 0.2554], ["Ga", 0.5, 0.0, 0.2554], ["Ga", 0.75, 0.25, 0.2554], ["Ga", 0.5, 0.5, 0.2554], ["Ga", 0.75, 0.75, 0.2554], ["As", 0.125, 0.375, 0.2128], ["As", 0.375, 0.125, 0.2128], ["As", 0.125, 0.875, 0.2128], ["As", 0.375, 0.625, 0.2128], ["As", 0.625, 0.375, 0.2128], ["As", 0.875, 0.125, 0.2128], ["As", 0.625, 0.875, 0.2128], ["As", 0.875, 0.625, 0.2128], ["Ga", 0.0, 0.25, 0.1703], ["Ga", 0.25, 0.0, 0.1703], ["Ga", 0.0, 0.75, 0.1703], ["Ga", 0.25, 0.5, 0.1703], ["Ga", 0.5, 0.25, 0.1703], ["Ga", 0.75, 0.0, 0.1703], ["Ga", 0.5, 0.75, 0.1703], ["Ga", 0.75, 0.5, 0.1703], ["As", 0.125, 0.125, 0.1277], ["As", 0.375, 0.375, 0.1277], ["As", 0.125, 0.625, 0.1277], ["As", 0.375, 0.875, 0.1277], ["As", 0.625, 0.125, 0.1277], ["As", 0.875, 0.375, 0.1277], ["As", 0.625, 0.625, 0.1277], ["As", 0.875, 0.875, 0.1277], ["Ga", 0.9943, 0.007, 0.0829], ["Ga", 0.2429, 0.2525, 0.0859], ["Ga", 0.9965, 0.5058, 0.0842], ["Ga", 0.2528, 0.7484, 0.0859], ["Ga", 0.5023, 0.9973, 0.0825], ["Ga", 0.7456, 0.2528, 0.0853], ["Ga", 0.4965, 0.502, 0.084], ["Ga", 0.7462, 0.7557, 0.0843], ["As", 0.1139, 0.3711, 0.0419], ["As", 0.3731, 0.1339, 0.043], ["As", 0.1217, 0.8667, 0.045], ["As", 0.366, 0.6239, 0.0395], ["As", 0.6277, 0.38, 0.0432], ["As", 0.8614, 0.1361, 0.0385], ["As", 0.6325, 0.8802, 0.0346], ["As", 0.8675, 0.6314, 0.0426], ["Ga", 0.9466, 0.2972, 0.9961], ["Ga", 0.2315, 0.0123, 0.009], ["Ga", 0.9737, 0.7776, 0.9994], ["Ga", 0.2549, 0.4707, 0.9977], ["Ga", 0.4845, 0.2771, 0.0018], ["Ga", 0.7718, 0.0049, 0.9854], ["Ga", 0.5464, 0.6979, 0.0061], ["Ga", 0.7439, 0.5072, 0.9955], ["N", 0.3262, 0.2929, 0.8015], ["Al", 0.8077, 0.4496, 0.8158], ["Al", 0.2491, 0.5557, 0.9065], ["O", 0.859, 0.962, 0.7067], ["Al", 0.5369, 0.2243, 0.4763], ["N", 0.3698, 0.8117, 0.4581], ["O", 0.5915, 0.8092, 0.6836], ["O", 0.6896, 0.5479, 0.7057], ["O", 0.7565, 0.5344, 0.5028], ["Al", 0.5467, 0.4489, 0.6225], ["Al", 0.5943, 0.6424, 0.7981], ["O", 0.5163, 0.1888, 0.9588], ["Al", 0.5555, 0.9124, 0.642], ["Al", 0.2014, 0.3667, 0.7746], ["Al", 0.9647, 0.0637, 0.5868], ["Al", 0.4482, 0.0095, 0.5254], ["Al", 0.7029, 0.9284, 0.8091], ["O", 0.4431, 0.9709, 0.726], ["Al", 0.0208, 0.0484, 0.9512], ["O", 0.4125, 0.9951, 0.8207], ["Al", 0.2425, 0.9928, 0.5879], ["O", 0.0246, 0.2213, 0.9512], ["Al", 0.9625, 0.6842, 0.6408], ["Al", 0.954, 0.2198, 0.648], ["O", 0.1099, 0.8689, 0.8343], ["Al", 0.7731, 0.3316, 0.5829], ["Al", 0.0153, 0.859, 0.7943], ["Al", 0.3037, 0.2993, 0.8583], ["N", 0.4732, 0.0769, 0.4778], ["Al", 0.1879, 0.7428, 0.5862], ["Al", 0.8691, 0.6993, 0.8005], ["Al", 0.7476, 0.6964, 0.5088], ["N", 0.5279, 0.4009, 0.9044], ["N", 0.0263, 0.4768, 0.487], ["N", 0.915, 0.5473, 0.5648], ["Al", 0.1142, 0.1164, 0.7838], ["Al", 0.7985, 0.5002, 0.7401], ["O", 0.2396, 0.8597, 0.6153], ["Al", 0.0107, 0.5789, 0.8658], ["Al", 0.8915, 0.4634, 0.5173], ["Al", 0.5517, 0.8016, 0.5614], ["O", 0.1731, 0.9467, 0.6988], ["Al", 0.494, 0.2492, 0.9128], ["Al", 0.3326, 0.3575, 0.6959], ["O", 0.6958, 0.9744, 0.6289], ["Al", 0.2051, 0.687, 0.7599], ["Al", 0.6165, 0.4705, 0.5197], ["Al", 0.3931, 0.1376, 0.7939], ["Al", 0.7733, 0.04, 0.6703], ["O", 0.283, 0.6325, 0.6089], ["O", 0.7562, 0.794, 0.9085], ["O", 0.2551, 0.9291, 0.8835], ["O", 0.447, 0.4222, 0.727], ["O", 0.1701, 0.0341, 0.9611], ["N", 0.4969, 0.3012, 0.6191], ["N", 0.0613, 0.2727, 0.7854], ["Al", 0.6719, 0.6695, 0.6676], ["Al", 0.1494, 0.0522, 0.5177], ["O", 0.035, 0.2031, 0.602], ["Al", 0.4703, 0.7251, 0.883], ["N", 0.9213, 0.9279, 0.9767], ["Al", 0.9077, 0.9269, 0.5034], ["Al", 0.0968, 0.5128, 0.6996], ["O", 0.138, 0.4007, 0.5866], ["Al", 0.53, 0.5445, 0.7112], ["O", 0.2583, 0.0822, 0.7668], ["N", 0.884, 0.2312, 0.8724], ["Al", 0.3397, 0.5532, 0.8243], ["N", 0.5991, 0.654, 0.8599], ["Al", 0.9981, 0.9465, 0.6779], ["Al", 0.498, 0.7094, 0.4793], ["O", 0.8535, 0.9053, 0.4518], ["Al", 0.6876, 0.1978, 0.7558], ["N", 0.2936, 0.9638, 0.5336], ["O", 0.1811, 0.6474, 0.709], ["N", 0.8469, 0.0332, 0.5446], ["O", 0.4855, 0.0471, 0.6538], ["Al", 0.218, 0.7799, 0.8598], ["Al", 0.5043, 0.1116, 0.7075], ["Al", 0.0265, 0.2426, 0.8447], ["Al", 0.1079, 0.9844, 0.8702], ["N", 0.5018, 0.4932, 0.8094], ["Al", 0.3919, 0.0082, 0.8752], ["O", 0.0174, 0.0005, 0.7676], ["Al", 0.8316, 0.081, 0.8889], ["N", 0.8459, 0.858, 0.7936], ["Al", 0.1397, 0.3585, 0.5052], ["Al", 0.5841, 0.4834, 0.8619], ["O", 0.1011, 0.1024, 0.8364], ["Al", 0.9932, 0.5406, 0.9484], ["Al", 0.7496, 0.6529, 0.88], ["N", 0.3634, 0.7256, 0.8393], ["Al", 0.8621, 0.98, 0.7577], ["N", 0.7877, 0.3402, 0.7654], ["O", 0.4988, 0.7926, 0.6115], ["O", 0.1957, 0.3854, 0.7203], ["O", 0.155, 0.6376, 0.4455], ["Al", 0.1875, 0.7952, 0.678], ["Al", 0.4183, 0.843, 0.8035], ["N", 0.9168, 0.059, 0.6418], ["N", 0.1521, 0.2136, 0.524], ["Al", 0.045, 0.5474, 0.7806], ["O", 0.8774, 0.3471, 0.6221], ["N", 0.2592, 0.4598, 0.5065], ["Al", 0.9043, 0.8402, 0.9273], ["O", 0.503, 0.8882, 0.8936], ["O", 0.3063, 0.4591, 0.8668], ["N", 0.0584, 0.5342, 0.6458], ["Al", 0.4085, 0.6884, 0.6375], ["N", 0.6491, 0.7619, 0.474], ["Al", 0.2848, 0.9594, 0.7353], ["O", 0.8897, 0.7666, 0.5182], ["N", 0.9729, 0.9838, 0.9005], ["Al", 0.9975, 0.6876, 0.5463], ["N", 0.7301, 0.0396, 0.9321], ["O", 0.7426, 0.061, 0.7772], ["O", 0.8537, 0.321, 0.5353], ["N", 0.5675, 0.9604, 0.5572], ["O", 0.4383, 0.7494, 0.5291], ["Al", 0.7826, 0.1802, 0.5216], ["O", 0.7178, 0.9899, 0.8569], ["Al", 0.763, 0.5971, 0.5882], ["N", 0.9693, 0.4848, 0.7349], ["O", 0.9651, 0.4894, 0.8207], ["O", 0.0342, 0.7321, 0.5942], ["O", 0.5803, 0.8267, 0.7979], ["N", 0.2128, 0.5334, 0.7864], ["O", 0.4029, 0.413, 0.979], ["N", 0.1498, 0.6496, 0.8781], ["N", 0.1667, 0.7137, 0.5301], ["Al", 0.1721, 0.2392, 0.5789], ["O", 0.6716, 0.1283, 0.7024], ["N", 0.0348, 0.7071, 0.7794], ["N", 0.9864, 0.4568, 0.9004], ["N", 0.4281, 0.3307, 0.4463], ["Al", 0.2958, 0.8149, 0.5109], ["N", 0.5237, 0.2013, 0.7639], ["N", 0.7565, 0.589, 0.7861], ["N", 0.6622, 0.4606, 0.5798], ["N", 0.5098, 0.5435, 0.4817], ["N", 0.8, 0.6617, 0.636], ["O", 0.0931, 0.9998, 0.5678], ["Al", 0.95, 0.3195, 0.745], ["N", 0.3156, 0.8131, 0.7597], ["N", 0.1657, 0.4769, 0.9491], ["Al", 0.6608, 0.9236, 0.9023], ["Al", 0.9901, 0.4509, 0.6043], ["N", 0.5194, 0.3314, 0.5213], ["N", 0.5246, 0.5799, 0.6547], ["N", 0.0282, 0.7961, 0.6702], ["O", 0.3968, 0.6227, 0.9201], ["N", 0.049, 0.982, 0.4835], ["N", 0.2851, 0.1429, 0.6022], ["Al", 0.0912, 0.3446, 0.9217], ["O", 0.3851, 0.2116, 0.6897], ["O", 0.6774, 0.7014, 0.5572], ["Al", 0.4026, 0.4185, 0.4941], ["O", 0.3078, 0.4318, 0.6523], ["Al", 0.1696, 0.5839, 0.4954], ["O", 0.5139, 0.666, 0.7445], ["Al", 0.4569, 0.8016, 0.7197], ["Al", 0.4923, 0.5042, 0.9446], ["Al", 0.4037, 0.1767, 0.6363], ["O", 0.3535, 0.7698, 0.6786], ["Al", 0.847, 0.3747, 0.8992], ["O", 0.8879, 0.6801, 0.8549], ["Al", 0.5511, 0.2706, 0.5701], ["N", 0.8671, 0.4232, 0.9666], ["N", 0.7501, 0.471, 0.8675], ["Al", 0.2078, 0.4986, 0.6224], ["N", 0.3973, 0.1727, 0.8773], ["N", 0.9652, 0.6993, 0.9489], ["Al", 0.6995, 0.0303, 0.5766], ["N", 0.6113, 0.5886, 0.971], ["N", 0.6923, 0.1943, 0.5706], ["N", 0.7039, 0.2128, 0.4742], ["O", 0.9594, 0.2446, 0.699], ["Al", 0.4662, 0.3582, 0.7779], ["O", 0.1518, 0.2873, 0.8763]]}, "definitions": "The barrier for holes is the channel's valence edge less the insulator's, and that for electrons is the insulator's conduction edge less the channel's. By our own rule, the glass's valence edge passes over one filled level for every 20 anions, which in oxides usually puts it 0.2 to 0.7 eV under the highest, and with nitrogen can put it further. Its conduction edge passes over up to as many empty levels that are spread over fewer than ten atoms.", "run_times": ["r²SCAN and HSE06 on the channel's crystal in our DFT code (8 atoms): 46 s on 16 vCPUs (Intel Xeon).", "melt, quench and vibrations of the glass with PET-MAD, 6 runs (132 atoms): 2,852 to 2,933 s each on 4 vCPUs (AMD EPYC).", "r²SCAN relaxation of the glass in our DFT code, 6 runs (132 atoms): 133 to 817 s each on 16 vCPUs (AMD EPYC, Intel Xeon).", "levels of the glass in our DFT code, once with HSE06 and twice with dielectric-dependent PBE0, 6 runs (132 atoms): 118 to 254 s each on 16 vCPUs (AMD EPYC, Intel Xeon).", "melt and quench of the insulator on the channel with PET-MAD, 10 runs (267 atoms): 627 to 1,463 s each on 16 vCPUs (AMD EPYC, Intel Xeon).", "r²SCAN relaxation of the stack in our DFT code, 10 runs (267 atoms): 182 to 587 s each on 16 vCPUs (AMD EPYC, Intel Xeon)."]}